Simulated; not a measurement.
{"formula": "Y2InSn", "space_group": "P4/mmm", "property": "magnetic ground state among collinear orders", "method": {"name": "r²SCAN", "program": "dft", "known_error": "On metals with no moment on V to Ni or in an f shell in our tests, it told rightly whether a magnet has a net moment or is an antiferromagnet in 4 of 7, gave moments to 7 of 18 that have no magnetic order, and made weak magnets' moments several times too large. Its competing phases and elements may have used any of our builds. Put on one zero, their energies agreed within 0.13 meV per atom in nine of ten, but about one magnetic run in fifty ended in another state."}, "notes": ["The moments are spins alone, and a site's is that within a sphere whose radius is about 0.4 of its atom's shortest bond.", "The values with spin–orbit coupling rest on a further run, with no atom moved and the spins started along c. All the others leave it out."], "caution": "Some of these results are doubtful; see the notes after them.", "values": {"magnetic_order": "antiferromagnetic", "kind_of_order_is_decided_in_this_method": true, "net_moment_μB_per_formula_unit": 0.0, "site_moments_μB": {"Y": [0.29, -0.29]}, "with_spin_orbit": {"sizes_of_spin_moments_μB": {"Y": 0.3}}, "without_it_on_the_same_k_points": {"sizes_of_spin_moments_μB": {"Y": 0.3}}, "list_of_orders": [{"order": "the ground state's order (spins opposed in none of the Y–Y pairs at 3.45 Å and all at 4.45 Å)", "energy_meV_per_magnetic_atom": -5.7}, {"order": "parallel spins", "energy_meV_per_magnetic_atom": 0}, {"order": "spins opposed in half of the Y–Y pairs at 3.45 Å and none at 4.45 Å", "energy_meV_per_magnetic_atom": 0.7}, {"order": "spins opposed in half of the Y–Y pairs at 3.45 Å and all at 4.45 Å (0.2 μB on Y)", "energy_meV_per_magnetic_atom": 3.8}]}, "structure": {"cell": {"a": 4.883, "c": 4.436}, "sites": [["Y", "2e", 0, 0.5, 0.5], ["In", "1a", 0, 0, 0], ["Sn", "1c", 0.5, 0.5, 0]], "relaxed_in": "r²SCAN", "starting_structure": "a calculated one from the Alexandria database"}, "ground_state": {"method": "r²SCAN", "program": "dft", "energy_above_hull_meV_per_atom": 124}, "notes_on_the_results": {"notes": ["By their coarse meshes of k-points, the list's energies can be several meV off.", "Another structure of this formula, one from OQMD in space group Amm2, lies 106 meV per atom below the crystal.", "Spins are parallel out to 3.45 Å, and opposed in all of the Y–Y pairs at 4.44 Å and in none at 4.88 Å. The spins form alternating (001) layers, 4.4 Å apart. DFT often gives a metal weak moments that the real one lacks, so this one's may not be real.", "This is the lowest state found from seven collinear starts. The list's distances and energies, per Y, are from rougher runs with fewer k-points, on the structure relaxed from parallel spins. With the two compared states relaxed and with the full k-points, this state lies 7.1 meV per Y below parallel spins. The list leaves out the state without moments, which lies at +14.7."]}}